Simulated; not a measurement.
{"formula": "C", "space_group": "Fd-3m", "property": "the elastic constants, and the bulk, shear and Young's moduli, in a hybrid", "method": {"name": "small strains in a hybrid, starting from the crystal as relaxed in HSEsol", "program": "dft", "run_in": "HSEsol", "as_run": ["The DFT code strained the relaxed crystal in HSEsol. Its stresses are corrected for a coarse k-mesh by runs of r²SCAN."], "in_general": "The crystal is strained slightly along each independent direction, in the hybrid that relaxed it and its own magnetic order. Each cell's atoms are relaxed on a coarse k-mesh, and r²SCAN's change of stress on a fine one corrects for that, except in a magnetic or correlated insulator, or where a strain nearly closes r²SCAN's gap. The moduli are Hill's means at 0 K. The DFT code relaxes the crystal and each strained cell's atoms, and gives the stresses. Our own scripts combine them and fit the constants."}, "notes": ["The DFT code strained the relaxed crystal in HSEsol. Its stresses are corrected for a coarse k-mesh by runs of r²SCAN."], "structure": {"origin_choice": 2, "cell": {"a": 3.535}, "sites": [["C", "8a", 0.125, 0.125, 0.125]], "relaxed_in": "HSEsol", "starting_structure": "a measured one from the Crystallography Open Database"}, "values": {"bulk_modulus_in_GPa": 480, "shear_modulus_in_GPa": 569, "Young's_modulus_in_GPa": 1223}, "notes_on_the_results": {"notes": ["Elastic constants in GPa (atoms relaxed under strains of about 1%): C₁₁ = 1150, C₁₂ = 146, C₄₄ = 618.", "A polycrystal, by Hill's mean: bulk modulus 480 GPa, shear modulus 569 GPa, Young's modulus 1223 GPa, Poisson's ratio 0.08.", "Held at the hybrid's lattice and not its own, and with its atoms relaxed, r²SCAN gives a bulk modulus of 488 GPa and a shear modulus of 571 GPa."]}, "run_times": {"this_calculation": ["r²SCAN relaxation in a fixed cell for the elastic constants, 3 runs (2 atoms, 12×12×12 k-mesh): from 1 s (1 step) to 3 s (3 steps) on 4 vCPUs (AMD EPYC), summing to 7 s.", "HSEsol relaxation in a fixed cell for the elastic constants, 2 runs (2 atoms, 7×7×7 k-mesh, 3 steps): 4 s each on 16 vCPUs (Intel Xeon).", "r²SCAN single point for the elastic constants, 4 runs (2 atoms): from 1 s (7×7×7 k-mesh) to 1 s (12×12×12 k-mesh) on 4 vCPUs (AMD EPYC), summing to 4 s.", "Together these used 2.9 vCPU-minutes."]}}